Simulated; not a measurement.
{"formula": "Y2PdS", "space_group": "Cmcm", "property": "relaxed structure and formation energy", "method": {"name": "r²SCAN", "program": "dft", "known_error": "On compounds other than oxides and halides in our tests, it missed measured formation enthalpies by 0.06 eV per atom and volumes by 1.6% on average. Its competing phases and elements may have used any of our builds. Put on one zero, their energies agreed within 0.13 meV per atom in nine of ten, but about one magnetic run in fifty ended in another state."}, "notes": ["A learned potential took the relaxation's first steps, and DFT finished it. No distortion of lower symmetry was looked for, except any that an order of spins or orbitals brings, so the crystal may be unstable against one.", "The hull is built from a list of measured and predicted phases of these elements, in the same method. Most of those were relaxed by a learned potential and then loosely by DFT, which in a few left the potential's cell as it was.", "In our tests the cohesive energies of 22 transition metals missed by 0.4 eV per atom on average, and a compound carries its elements' errors in proportion.", "The states at the Fermi level are averaged over about 0.1 eV.", "A label such as Y1 counts that element's sites, in the structure's order.", "Our list of phases has no other structure of this formula, so none was compared."], "structure": {"cell": {"a": 3.82, "b": 22.737, "c": 4.053}, "sites": [["Y", "4c", 0, 0.0692, 0.25], ["Y", "4c", 0, 0.3133, 0.25], ["Pd", "4c", 0, 0.4542, 0.25], ["S", "4c", 0, 0.1925, 0.25]], "relaxed_in": "r²SCAN", "before_relaxation": {"source": "a calculated one from the Alexandria database", "space_group": "Cmcm", "cell": {"a": 3.861, "b": 22.887, "c": 4.028}, "sites": [["Y", "4c", 0, 0.0707, 0.25], ["Y", "4c", 0, 0.3122, 0.25], ["Pd", "4c", 0, 0.4549, 0.25], ["S", "4c", 0, 0.1923, 0.25]]}}, "values": {"formation_energy_eV_per_atom": -1.593, "energy_above_hull_meV_per_atom": 0, "cohesive_energy_eV_per_atom": 5.42, "band_gap_eV": 0.0, "states_at_fermi_level_per_eV_per_atom": 0.48, "unenhanced_sommerfeld_coefficient_mJ_per_K2_per_mol_of_atoms": 1.14, "density_g_per_cm3": 5.97, "volume_Å3_per_atom": 22.0, "magnetic_order": "none", "dimensions_of_bonding": 3, "is_polar": false, "nearest_neighbours_Å": {"Y–S": 2.75, "Y–Pd": 2.84}, "neighbours": {"Y1": "1 S at 2.80 Å and 6 Pd (4 at 2.84 and 2 at 3.24 Å)", "Y2": "5 S (1 at 2.75 and 4 at 2.79 Å) and 1 Pd at 3.20 Å", "Pd": "7 Y (4 at 2.84, 1 at 3.20 and 2 at 3.24 Å) and 2 Pd at 2.91 Å", "S": "6 Y (1 at 2.75, 4 at 2.79 and 1 at 2.80 Å) [SY₆ octahedron, angles 86 to 93°]"}, "shortest_distances_of_other_pairs_Å": {"Y–Y": 3.74}, "lowest_mixture_of_other_formulas": [{"formula": "YPd", "space_group": "Cmcm", "share_of_atoms": 0.5, "formation_energy_eV_per_atom": -0.921, "structure_is_from": "the Materials Project"}, {"formula": "YS", "space_group": "Fm-3m", "share_of_atoms": 0.5, "formation_energy_eV_per_atom": -2.264, "structure_is_from": "the Materials Project"}], "energy_above_that_mixture_meV_per_atom": -1}, "notes_on_the_results": {"notes": ["Through its 1 S, Y1 shares corners with 5 Y (Y–S–Y 87 to 180°). Through its 5 S, Y2 shares edges with 8 Y, and corners with 9 Y (Y–S–Y 87 to 180°). That count leaves out Pd.", "The formation energy is relative to hcp Y (ferromagnetic in r²SCAN, unlike the real metal; the moments lower that metal by about 40 meV per Y atom), fcc Pd (ferromagnetic in r²SCAN, unlike the real metal; the moments lower that metal by about 10 meV per Pd atom) and orthorhombic S₈.", "The relaxed crystal is itself among the listed phases, one from Alexandria.", "No lower state came from starting with parallel or opposed spins."]}, "run_times": {"relaxation_and_ground_state": ["The learned potential PET-MAD, first guess at the structure, which DFT may not use (8 atoms): 10 s on 4 vCPUs (Intel Xeon).", "r²SCAN single point, 11 runs (8 atoms): from 8 s (243 k-points, light settings) to 28 s (243 k-points, spin-polarised, light settings) on 4 vCPUs (AMD EPYC), summing to 3.1 min.", "r²SCAN single point, 3 runs (16 atoms, spin-polarised, light settings): from 15 s (100 k-points) to 21 s (120 k-points) on 16 vCPUs (AMD EPYC), summing to 52 s.", "r²SCAN relaxation, 2 runs (8 atoms): 11 s (240 k-points, 5 steps) and 12 s (540 k-points, 4 steps) on 16 vCPUs (AMD EPYC).", "r²SCAN single point with band energies (8 atoms, 240 k-points, bands at 239 k-points): 13 s on 16 vCPUs (AMD EPYC).", "Together these used 37 vCPU-minutes."]}}